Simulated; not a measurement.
{"formula": "PbZn2(BO3)2", "space_group": "Pccn", "property": "band gap under pressure", "method": {"name": "r²SCAN, from cells of slightly less and more volume with the shape and atoms relaxed, at 0 K", "program": "dft", "known_error": "In our tests of r²SCAN on nine mostly stiff crystals without moments, the gap's dE/d ln V was on average 1.0 eV from the measured one and its dE/dP 7 meV per GPa, though a soft crystal's error per GPa can be many times that."}, "notes": ["The slopes leave out spin–orbit coupling, which can change them.", "The remaining notes are on the crystal's structure and ground state.", "The gap in r²SCAN is typically 20 to 30% too narrow, by our tests.", "With spin–orbit coupling a gap in r²SCAN is usually too narrow, so it needn't be nearer the real one than the gap without."], "caution": "Some of these results are doubtful; see the notes after them.", "structure": {"cell": {"a": 4.967, "b": 11.18, "c": 10.616}, "sites": [["Pb", "4c", 0.25, 0.25, 0.0646], ["Zn", "8e", 0.1817, 0.0002, 0.3496], ["B", "8e", 0.1952, 0.603, 0.5841], ["O", "8e", 0.0781, 0.1262, 0.9125], ["O", "8e", 0.1557, 0.6236, 0.9776], ["O", "8e", 0.1813, 0.5541, 0.1882]], "relaxed_in": "r²SCAN", "starting_structure": "a measured one from the Crystallography Open Database"}, "values": {"gap_slope_with_pressure_meV_per_GPa": -11.0, "gap_slope_with_log_volume_eV": 0.52, "least_direct_gap_slope_with_log_volume_eV": 0.52, "hydrostatic_bulk_modulus_GPa": 47.2}, "ground_state": {"method": "r²SCAN", "program": "dft", "energy_above_hull_meV_per_atom": 4, "band_gap_eV": 3.9, "band_gap_with_spin_orbit_eV": 3.72, "magnetic_order": "none"}, "notes_on_the_results": {"notes": ["With 2% less and more volume (steps of 0.02 in ln V), and the shape and atoms relaxed, the pressure changes by +0.97 and −0.91 GPa, which is a bulk modulus of 47.2 GPa. Each 1% of volume changes a by 0.10%, b by 0.62% and c by 0.28%.", "The r²SCAN gap changes by −13 meV when squeezed and by +8 meV when stretched, so dE/d ln V is 0.52 eV and dE/dP is −11.0 meV per GPa. The two sides differ, so that slope is rough.", "The least direct gap changes by −13 meV when squeezed and by +8 meV when stretched, so its dE/d ln V is 0.52 eV and its dE/dP is −11.0 meV per GPa. The two sides differ, so that slope is rough.", "A slope of under 1 eV in the volume is within the method's error, so even its sign is unsure.", "The remaining notes are on the crystal's structure and ground state.", "The ground state's band edges weren't searched for again with spin–orbit coupling, so its gap with that may be too wide."]}, "run_times": {"this_property": ["r²SCAN relaxation in a fixed cell, 6 runs (44 atoms, 72 k-points): from 30 s (2 steps) to 90 s (6 steps) on 16 vCPUs, summing to 5.2 min.", "r²SCAN single point with band energies, 3 runs (44 atoms, 16 k-points, bands at 15 k-points): 11 to 21 s each on 16 vCPUs (Intel Xeon), summing to 49 s.", "Together these used 97 vCPU-minutes."]}}